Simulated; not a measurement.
{"material": "amorphous SiO₂/largely crystalline HfO₂ with an oxide layer of 50% Ca and 50% Y", "family": "dipole layers between amorphous silica and largely crystalline hafnia", "design": {"dopant": "Ca", "codopant": "Y", "share": 50}, "added_cations_1e14_per_cm2": {"Ca": 3.63, "Y": 3.63}, "method": "Learned potentials made this structure. NEP89 quenched the two films, and PET-MAD relaxed them, and then, with every mass set to 25 u, melted the middle of the stack at 5000 K, held it at 3200 K for 4.5 ps, cooled it to 1400 K in 9 ps and then to 100 K, and relaxed it. r²SCAN at 500 eV (PAW, Γ point, dipole correction) then relaxed it for up to 12 steps, towards 0.12 eV/Å. Atoms tagged 0 stayed where the potentials put them, and those tagged 2 moved as one body. The undoped stacks' and crystalline oxides' values were calculated beforehand in the DFT code, with the same PAW files. A threshold shift is the vacuum step of a blank, which is the same stack with a layer of HfO₂, less this stack's.", "check_against_measurements": "This method missed its check: for six elements, differences between mean shifts were 0.32 V off, where 0.25 was allowed and predicting no change gives 0.44. That supports a large change's direction, and not its size. The other quantities are unchecked. No measured shift was compared for Ca. Measured with Y alone, in other stacks: −0.14 V for 0.1 nm of its oxide, and −0.22 V for 0.7 nm (Zheng et al., IEEE Transactions on Electron Devices, 2022).", "limits": "There is no silicon channel, gate metal or fixed charge, and the layer was put at the interface by hand. The potentials have no explicit long-range electrostatics. PET-MAD's energies favour large dipoles more than r²SCAN's do, so it probably exaggerates differences between layers. The slab's free faces can set its gap. The melt's height is fixed by an assumed volume for each oxide, which the added thickness mostly repeats.", "note": "This is one small glass. Its step scatters from glass to glass by 0.6 to 1.2 V, depending on the layer, so only the mean of many is a prediction. A state's shares are as the DFT code divides it among the atoms, and another division would give other shares.", "zero_of_the_shifts": "The blank only adds HfO₂ to HfO₂, which should shift nothing, yet its vacuum step lies 0.26 ± 0.05 V from that of the stack with no layer, for an unknown cause. So the zero of these shifts is unsure by about that much, and those from the blank were mostly more negative than the measured ones.", "threshold_shift_of_all_cells_V": {"mean": -0.735, "standard_error": 0.08, "cells": 128, "mean_from_the_stack_with_no_layer": -0.47}, "r2SCAN": {"vacuum_step_hafnia_less_silica_eV": 0.066, "slab_gap_eV": 3.837, "highest_filled_state_shares": {"O": 0.93, "Si": 0.0, "Hf": 0.04, "Ca": 0.03, "Y": 0.0}, "lowest_empty_state_shares": {"O": 0.67, "Si": 0.18, "Hf": 0.03, "Ca": 0.02, "Y": 0.11}, "threshold_shift_V": -1.481, "largest_force_left_eV_per_angstrom": 0.079, "dopants": {"Ca": {"effective_coordination_number": 4.79, "oxygen_bond_angstrom": 2.299, "share_of_its_oxygens_on_Si": 0.5, "share_of_its_oxygens_on_Hf": 0.56}, "Y": {"effective_coordination_number": 5.12, "oxygen_bond_angstrom": 2.245, "share_of_its_oxygens_on_Si": 0.79, "share_of_its_oxygens_on_Hf": 0.37}}, "Si_O_Si_bridges": 39, "oxygens_on_one_Si": 19, "O_O_bonds": 0}, "structure_from_the_learned_potentials": {"cell_angstrom": [10.5, 10.5, 29.0], "elements": "O O O O O Si Si O Si Si Si O Si Si O O O Si O Si Si O O Si Si Si O O O O O Si O O O O O O O O Si O O O Si O O O O O O O O Si O O O Si Si O Si Si Si O Si O Si O O O O O Hf O O O Hf O Hf O O O O O O O Hf O O O Hf Hf O O O O Hf O O O O O O Hf Hf O Hf O Hf O O Hf O O Hf Hf O O Hf O Hf O Hf O Hf O Hf O O Hf O Hf O O Hf O O O O O O O Hf Hf Ca O O O Y Y O O Ca O O O O Ca Y Ca O Y", "tags": "101011000000111100101101001100010011001110100001010111001011010010110110211222221212112212212221212111111112222111222112211211122212121221211211111111111111111111", "positions_angstrom": [[8.844, 8.292, 10.205], [6.463, 9.793, 5.302], [8.772, 8.458, 15.133], [7.145, 3.904, 5.683], [4.028, 2.951, 13.721], [9.429, 0.773, 9.096], [5.062, 9.721, 6.14], [4.737, 3.018, 6.226], [2.286, 0.317, 6.22], [1.471, 7.931, 7.489], [6.609, 5.971, 8.575], [3.157, 4.156, 7.956], [4.432, 4.136, 12.595], [0.394, 5.401, 11.187], [1.09, 8.181, 9.102], [4.395, 3.395, 11.078], [5.326, 6.929, 8.201], [5.747, 4.28, 6.418], [3.424, 5.306, 12.959], [3.699, 2.698, 7.416], [10.486, 8.456, 10.375], [4.434, 0.465, 14.109], [3.79, 0.089, 5.584], [3.304, 1.57, 14.227], [8.681, 3.822, 6.251], [6.807, 9.943, 8.569], [10.397, 10.245, 9.906], [6.015, 4.315, 12.772], [4.597, 8.189, 6.03], [6.177, 4.528, 7.968], [0.676, 4.201, 8.595], [3.96, 2.129, 10.169], [8.748, 3.639, 7.871], [8.982, 10.395, 5.363], [0.22, 4.883, 12.684], [6.948, 6.314, 10.127], [1.889, 9.407, 6.931], [8.011, 6.479, 7.854], [9.771, 2.21, 9.799], [7.79, 0.618, 9.157], [2.104, 4.042, 9.257], [4.516, 2.015, 8.635], [6.924, 7.826, 12.139], [9.978, 0.842, 7.579], [9.97, 1.032, 5.963], [5.452, 10.163, 7.679], [8.366, 7.775, 5.54], [2.324, 2.506, 9.903], [2.732, 6.909, 7.236], [0.203, 6.968, 11.095], [0.962, 0.732, 5.356], [6.984, 0.433, 15.966], [3.927, 0.725, 10.928], [1.475, 5.435, 17.777], [9.45, 2.54, 5.604], [2.49, 1.681, 7.093], [7.124, 7.316, 16.994], [7.912, 9.303, 5.881], [7.325, 7.901, 10.601], [6.385, 8.994, 9.823], [9.066, 6.73, 6.595], [7.414, 7.527, 15.39], [4.341, 6.862, 6.891], [4.889, 5.607, 5.986], [1.384, 8.829, 13.279], [9.337, 5.275, 5.913], [9.742, 3.696, 9.142], [2.819, 9.238, 12.635], [0.046, 7.358, 6.925], [1.886, 5.03, 10.522], [9.549, 4.727, 10.392], [7.828, 9.237, 7.515], [9.68, 9.368, 22.158], [2.735, 4.453, 17.416], [4.12, 7.932, 17.641], [0.293, 0.619, 21.879], [7.011, 7.618, 23.249], [5.86, 2.368, 23.688], [4.421, 2.367, 22.169], [3.052, 9.36, 23.631], [9.763, 9.549, 20.055], [0.608, 5.869, 23.694], [1.809, 6.567, 18.924], [5.861, 5.872, 23.688], [4.59, 9.431, 20.117], [9.812, 2.29, 19.982], [7.012, 4.119, 23.254], [3.051, 5.863, 23.642], [4.505, 5.836, 20.009], [0.293, 4.117, 21.882], [9.677, 2.369, 22.161], [0.495, 8.163, 19.33], [3.015, 0.617, 21.683], [5.54, 4.117, 21.872], [3.052, 2.359, 23.647], [5.381, 0.684, 18.43], [9.679, 5.869, 22.157], [0.498, 9.49, 17.748], [0.608, 2.366, 23.698], [6.98, 2.606, 19.72], [7.101, 5.344, 19.1], [0.465, 9.196, 11.913], [5.402, 3.524, 17.683], [5.451, 4.012, 19.532], [6.873, 2.109, 17.245], [6.274, 8.558, 14.794], [10.209, 0.666, 18.68], [5.542, 7.615, 21.863], [4.423, 5.865, 22.168], [3.018, 7.605, 21.683], [8.299, 2.372, 23.626], [7.966, 7.183, 19.088], [8.212, 0.698, 18.367], [0.389, 4.266, 18.203], [1.76, 7.614, 23.268], [1.758, 4.114, 23.274], [8.268, 4.118, 21.669], [4.24, 2.374, 20.099], [3.65, 7.632, 19.418], [8.268, 0.623, 21.669], [7.009, 0.619, 23.252], [9.48, 5.963, 20.034], [3.451, 0.572, 19.562], [8.299, 9.369, 23.619], [1.667, 2.787, 17.144], [2.192, 9.202, 19.608], [6.879, 0.37, 19.826], [3.016, 4.106, 21.69], [0.609, 9.366, 23.695], [4.425, 9.365, 22.16], [0.01, 1.452, 16.784], [1.76, 0.615, 23.27], [9.174, 1.22, 14.048], [0.296, 7.619, 21.874], [8.883, 3.997, 19.378], [5.86, 9.368, 23.682], [8.3, 5.872, 23.621], [9.602, 7.44, 17.97], [8.27, 7.616, 21.666], [8.322, 3.498, 17.58], [1.129, 6.184, 16.371], [5.538, 0.619, 21.867], [0.436, 1.441, 14.799], [7.926, 10.228, 14.458], [6.792, 4.98, 16.546], [0.844, 9.842, 14.496], [6.775, 3.024, 15.536], [2.677, 1.605, 15.734], [1.647, 5.248, 14.257], [1.8, 0.446, 11.291], [0.912, 3.377, 15.25], [7.047, 8.938, 19.319], [7.728, 5.622, 12.57], [1.835, 1.416, 18.673], [7.58, 6.109, 14.709], [6.828, 0.115, 12.911], [1.935, 1.466, 13.248], [5.744, 9.258, 17.121], [0.248, 8.159, 16.056], [6.269, 2.2, 13.692], [1.208, 7.418, 14.005], [5.158, 9.293, 12.913]]}, "structure_after_r2SCAN": {"cell_angstrom": [10.5, 10.5, 29.0], "elements": "O O O O O Si Si O Si Si Si O Si Si O O O Si O Si Si O O Si Si Si O O O O O Si O O O O O O O O Si O O O Si O O O O O O O O Si O O O Si Si O Si Si Si O Si O Si O O O O O Hf O O O Hf O Hf O O O O O O O Hf O O O Hf Hf O O O O Hf O O O O O O Hf Hf O Hf O Hf O O Hf O O Hf Hf O O Hf O Hf O Hf O Hf O Hf O O Hf O Hf O O Hf O O O O O O O Hf Hf Ca O O O Y Y O O Ca O O O O Ca Y Ca O Y", "tags": "101011000000111100101101001100010011001110100001010111001011010010110110211222221212112212212221212111111112222111222112211211122212121221211211111111111111111111", "positions_angstrom": [[8.899, 8.324, 10.072], [6.463, 9.793, 5.302], [9.161, 8.352, 14.891], [7.145, 3.904, 5.683], [4.337, 2.92, 13.553], [9.436, 0.767, 9.105], [5.062, 9.721, 6.14], [4.737, 3.018, 6.226], [2.286, 0.317, 6.22], [1.471, 7.931, 7.489], [6.609, 5.971, 8.575], [3.157, 4.156, 7.956], [4.755, 4.137, 12.48], [0.456, 5.414, 11.16], [1.142, 8.182, 9.092], [4.535, 3.515, 10.936], [5.326, 6.929, 8.201], [5.747, 4.28, 6.418], [3.802, 5.339, 12.881], [3.699, 2.698, 7.416], [10.534, 8.463, 10.34], [4.781, 0.436, 13.896], [3.79, 0.089, 5.584], [3.634, 1.52, 14.022], [8.681, 3.822, 6.251], [6.807, 9.943, 8.569], [10.428, 10.25, 9.891], [6.348, 4.197, 12.576], [4.597, 8.189, 6.03], [6.177, 4.528, 7.968], [0.676, 4.201, 8.595], [4.038, 2.204, 10.167], [8.748, 3.639, 7.871], [8.982, 10.395, 5.363], [0.38, 4.861, 12.644], [6.989, 6.301, 10.105], [1.889, 9.407, 6.931], [8.011, 6.479, 7.854], [9.759, 2.209, 9.794], [7.791, 0.621, 9.147], [2.119, 4.06, 9.252], [4.516, 2.015, 8.635], [7.145, 7.761, 12.098], [9.978, 0.842, 7.579], [9.97, 1.032, 5.963], [5.452, 10.163, 7.679], [8.366, 7.775, 5.54], [2.379, 2.554, 9.934], [2.732, 6.909, 7.236], [0.125, 6.952, 11.055], [0.962, 0.732, 5.356], [7.461, 0.33, 15.719], [4.074, 0.8, 10.897], [2.002, 5.33, 17.543], [9.45, 2.54, 5.604], [2.49, 1.681, 7.093], [7.618, 7.213, 16.815], [7.912, 9.303, 5.881], [7.424, 7.88, 10.547], [6.422, 8.961, 9.813], [9.066, 6.73, 6.595], [7.808, 7.439, 15.204], [4.341, 6.862, 6.891], [4.889, 5.607, 5.986], [1.664, 8.756, 13.129], [9.337, 5.275, 5.913], [9.746, 3.69, 9.146], [3.065, 9.183, 12.435], [0.046, 7.358, 6.925], [1.938, 5.116, 10.459], [9.584, 4.706, 10.41], [7.828, 9.237, 7.515], [10.286, 9.25, 21.91], [3.232, 4.345, 17.114], [4.641, 7.83, 17.406], [0.898, 0.5, 21.631], [7.617, 7.5, 23.001], [6.466, 2.25, 23.44], [5.026, 2.248, 21.921], [3.658, 9.242, 23.383], [10.322, 9.415, 19.825], [1.214, 5.751, 23.446], [2.367, 6.436, 18.694], [6.466, 5.754, 23.44], [5.132, 9.304, 19.863], [10.382, 2.18, 19.738], [7.618, 4.001, 23.006], [3.656, 5.745, 23.394], [5.085, 5.733, 19.757], [0.899, 3.999, 21.634], [10.283, 2.251, 21.913], [1.048, 8.022, 19.107], [3.621, 0.499, 21.435], [6.146, 3.998, 21.624], [3.657, 2.241, 23.399], [5.952, 0.583, 18.212], [10.284, 5.751, 21.909], [1.06, 9.359, 17.531], [1.214, 2.248, 23.45], [7.562, 2.503, 19.477], [7.667, 5.229, 18.899], [0.661, 9.138, 11.82], [5.956, 3.41, 17.456], [6.014, 3.901, 19.305], [7.425, 2.003, 17.004], [6.638, 8.468, 14.672], [10.764, 0.529, 18.499], [6.148, 7.497, 21.615], [5.029, 5.746, 21.92], [3.624, 7.486, 21.435], [8.905, 2.254, 23.378], [8.503, 7.08, 18.925], [8.773, 0.58, 18.13], [0.919, 4.176, 18.002], [2.366, 7.496, 23.02], [2.364, 3.995, 23.026], [8.874, 4.0, 21.421], [4.829, 2.246, 19.857], [4.19, 7.512, 19.184], [8.874, 0.504, 21.421], [7.615, 0.501, 23.004], [10.073, 5.871, 19.794], [4.009, 0.455, 19.328], [8.905, 9.251, 23.371], [2.138, 2.677, 16.952], [2.724, 9.073, 19.403], [7.462, 0.296, 19.608], [3.621, 3.988, 21.442], [1.215, 9.248, 23.447], [5.031, 9.247, 21.912], [0.461, 1.358, 16.624], [2.366, 0.496, 23.022], [9.557, 1.113, 13.787], [0.902, 7.501, 21.626], [9.449, 3.894, 19.139], [6.466, 9.25, 23.434], [8.906, 5.754, 23.373], [10.091, 7.354, 17.761], [8.876, 7.498, 21.418], [8.873, 3.402, 17.342], [1.584, 6.102, 16.17], [6.144, 0.5, 21.619], [0.767, 1.371, 14.645], [8.321, 10.109, 14.179], [7.345, 4.864, 16.354], [1.186, 9.771, 14.351], [7.322, 2.932, 15.294], [3.064, 1.496, 15.538], [1.983, 5.168, 14.109], [1.988, 0.38, 11.186], [1.306, 3.285, 15.072], [7.607, 8.85, 19.131], [8.055, 5.522, 12.405], [2.376, 1.296, 18.456], [7.937, 6.026, 14.506], [7.13, -0.005, 12.704], [2.247, 1.424, 13.084], [6.289, 9.156, 16.989], [0.623, 8.059, 15.882], [6.607, 2.095, 13.518], [1.513, 7.328, 13.804], [5.435, 9.176, 12.857]]}, "run_times": ["melt and quench of 2 cells with the learned potential PET-MAD, 64 runs (162 atoms): 2,284 to 5,014 s each on 4 vCPUs (AMD EPYC, Intel Xeon).", "r²SCAN relaxation, 128 runs (162 atoms): 101 to 951 s each on 16 vCPUs (AMD EPYC, Intel Xeon).", "HSE06 single point, 4 runs (162 atoms): 421 to 576 s each on 16 vCPUs (AMD EPYC)."]}